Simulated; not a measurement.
{"step": "NH3* + Cl* → NH2* + HCl*", "face": "PtSi(011)", "about": "Part of a network of reactions for the thermal atomic layer deposition of PtSi on itself. The slab was cut from the crystal at rev-vdW-DF2's lattice (a = 5.657, b = 3.626, c = 5.967 Å), and is 8.2 Å thick, with its lowest 50% of atoms held and Si outermost. In rev-vdW-DF2 it had the lowest surface energy of 37 endings of 9 low-index faces that aren't polar, each in its smallest cell, at chemical potentials midway between those of the film's equilibria with its two neighbouring solids. In rev-vdW-DF2's tests of this slab with Cl, CO and an adatom, a finer k-mesh than the energies' moved an energy of adsorption by up to 0.02 eV (1.4%), and more held layers by 0.11 eV (9.7%), where the percentages are of those energies' mean size.", "method": "Plane-wave PAW DFT in our DFT code. rev-vdW-DF2 made the structures and vibrations, from starts that learned potentials proposed, and r²SCAN+rVV10, optB88-vdW and RPBE are single points on those structures. optB88-vdW is close kin to rev-vdW-DF2, so their agreement shows little, and RPBE has no dispersion, so it binds large fragments too weakly. A star marks what is adsorbed. Each fragment is alone in its cell on a clean face, where a film that grows is crowded and rough. Energies are electronic, with no zero-point energy unless they say so. The slab is Pt48Si48, with its lowest 48 atoms held, in a cell of 1.58 nm² by 25 Å, with a dipole correction. Its k-mesh is 2×2 shifted for structures and 2×2 shifted for energies, which are extrapolated from a Gaussian smearing of 0.2 eV. Each energy had a search for lower electronic states. rev-vdW-DF2's also tested for a magnet, and the other methods have spin only where it found one. Wavenumbers are with the slab held still, so by the reduced mass the stretch of a bond to one of its atoms is too low, by up to about half where that atom is much the lighter. Reactants and products are each at their lowest found, and apart, from runs that aren't among those timed here. Atoms count as bonded within 1.22 times the sum of their covalent radii plus 0.1 Å, and hollows of different stacking aren't told apart.", "search": "The learned potential PET-MAD began 18 scans and 40 guesses with the bonds half made, and refined the lowest, which it also tried at 24 other places. Another learned potential climbed from 32 copies of the lowest tops. DFT tried 3 of the lowest paths, and a lower one may exist. Moves between sites and conformers are taken to be faster than the step. One calculator jumped between all these structures, which is the likely cause of any warning on its trajectory's energy.", "known_errors": ["Against 15 barriers of small molecules on Ru, Rh, Ir and NiAl, derived from measurements (three are those of functionals that match molecular beams, one of them RPBE), the mean absolute error was 0.41 eV (46% of the mean size) in rev-vdW-DF2, 0.50 (55%) in r²SCAN+rVV10, 0.35 (39%) in optB88-vdW and 0.16 (18%) in RPBE. On average rev-vdW-DF2 put the 7 from the gas 0.56 eV (77%) too low, the 5 splittings on the surface 0.29 eV (31%) too low and the 3 recombinations 0.28 eV (22%) too high. In rev-vdW-DF2, 29 differences between them of over 0.2 eV (0.87 on average) were 58% off, and 86% had the right sign. So rev-vdW-DF2 missed our pass mark (0.2 eV and 25%, with differences under 50% off and 85% right in sign). RPBE met it. Trends between faces are barely tested. No measured case had a halogen, a precursor or a large ligand, or was on Mo or a silicide.", "A random 162 steps were searched again on PET-MAD alone, about three times as hard and from another seed. In rev-vdW-DF2 its top was over 0.1 eV lower (about 14% of a typical barrier) in 24, and that much higher in 11. Only 10 of the lower ones were converged saddles that lead to the products, and those were at most 0.5 eV lower.", "As a test of the program alone, VASP made r²SCAN+rVV10 single points on the same structures for 1099 steps of smaller fragments without spin. Its barriers differed from our DFT code's by a mean 0.004 eV (0.6% of their mean size), and by at most 0.03."], "outcome": "The top is a saddle that was converged on DFT's forces, with a negative curvature along its mode. DFT relaxations from its two sides gave the structures before and after it. Those could stop at 0.05 eV/Å, so either may be a shelf and no true minimum.", "top_above_the_reactants_eV": {"rev-vdW-DF2": 1.36, "r²SCAN+rVV10": 1.55, "optB88-vdW": 1.3, "RPBE": 1.3, "range": "0.25 eV, 18% of their mean size (0.25 eV without RPBE)"}, "reaction_energy_eV": {"rev-vdW-DF2": 1.34, "r²SCAN+rVV10": 1.54, "optB88-vdW": 1.27, "RPBE": 1.28, "range": "0.27 eV, 20% of their mean size (0.27 eV without RPBE)", "signs": "agree"}, "rates": {"about": "By transition-state theory, at kT/h over the highest in free energy of the top and the two sides, with no tunnelling, diffusion or count of equivalent paths. Where two fragments meet, a constant is per site, and is to be multiplied by both coverages. The adsorbate's atoms vibrate harmonically on a rigid slab, with imaginary modes and those under 50 cm⁻¹ raised to that, which understates the entropy of what is loosely bound.", "°C": [200, 300, 400], "forward": {"rev-vdW-DF2_zero_point_change_to_the_top_eV": -0.2, "rev-vdW-DF2_prefactor_over_the_top_at_300_°C_per_s": "8.6e+13", "log10_rate_constant_per_s": {"rev-vdW-DF2": [1.4, 3.7, 5.3], "r²SCAN+rVV10": [-0.6, 2.0, 3.9], "optB88-vdW": [2.1, 4.3, 5.8], "RPBE": [2.0, 4.2, 5.8], "range": [2.7, 2.3, 1.9], "range_without_RPBE": [2.7, 2.3, 1.9]}}, "backward": {"rev-vdW-DF2_zero_point_change_to_the_top_eV": 0.0, "rev-vdW-DF2_prefactor_over_the_top_at_300_°C_per_s": "4.0e+12", "log10_rate_constant_per_s": {"rev-vdW-DF2": [12.3, 12.3, 12.4], "r²SCAN+rVV10": [12.4, 12.4, 12.5], "optB88-vdW": [12.3, 12.3, 12.4], "RPBE": [12.3, 12.4, 12.4], "range": [0.1, 0.1, 0.1], "range_without_RPBE": [0.1, 0.1, 0.1]}}}, "in_rev-vdW-DF2": {"apart": {"NH3*": "N to 1 Si", "Cl*": "Cl to 1 Si", "HCl*": "no bond to the slab", "NH2*": "N to 1 Si"}, "along_the_path": {"before": {"eV_against_the_top_on_the_structures_mesh": -0.51, "parting_N1–H4_Å": 1.07, "forming_H4–Cl5_Å": 2.0, "bonded": "N to 1 Si; Cl to 1 Pt"}, "top": {"eV_against_the_top_on_the_structures_mesh": 0.0, "parting_N1–H4_Å": 2.54, "forming_H4–Cl5_Å": 1.3, "bonded": "N to 1 Si"}, "after": {"eV_against_the_top_on_the_structures_mesh": -0.09, "parting_N1–H4_Å": 3.21, "forming_H4–Cl5_Å": 1.32, "bonded": "N to 1 Si"}}, "at_the_top": {"bonds_to_the_slab_Å": {"N1–Si(s)": [1.71]}, "own_bonds_Å": {"N1–H2": 1.02, "N1–H3": 1.02, "H4–Cl5": 1.3}, "bader_charge_e": -0.76, "bader_charges_e": {"N1": -1.51, "H2": 0.39, "H3": 0.39, "H4": 0.29, "Cl5": -0.32}, "work_function_eV": {"clean": 5.07, "with_it": 4.93}, "largest_move_of_a_slab_atom_Å": 0.04, "wavenumbers_cm-1": "263i 16 41 57 135 160 166 304 418 671 751 1505 2700 3436 3539", "structure_Å": "N1 0.00 0.00 1.64; H2 0.67 0.48 2.24; H3 -0.63 -0.61 2.15; H4 -0.62 2.46 1.81; Cl5 -0.39 3.29 2.78; Si(s) 0.28 -0.20 -0.04"}}, "run_times": ["a search for a fragment's poses with the learned potential PET-MAD (100 atoms): 108 s on 16 vCPUs (AMD EPYC).", "a search for a step's saddles with the learned potential PET-MAD (101 atoms): 1,466 s on 16 vCPUs (AMD EPYC).", "rev-vdW-DF2 search for a saddle and its ends in our DFT code, with the learned potential PET-MAD choosing the steps, 2 runs (101 atoms): 137 to 1,256 s each on 16 vCPUs (AMD EPYC).", "rev-vdW-DF2 relaxation of a slab in our DFT code (96 atoms): 43 s on 16 vCPUs (AMD EPYC).", "rev-vdW-DF2 single point on a slab in our DFT code, with a search for lower electronic states, 3 runs (96 to 101 atoms): 25 to 295 s each on 16 vCPUs (AMD EPYC).", "r²SCAN+rVV10 single point on a slab in our DFT code, with a search for lower electronic states, 2 runs (96 to 101 atoms): 136 to 137 s each on 16 vCPUs (AMD EPYC).", "optB88-vdW single point on a slab in our DFT code, with a search for lower electronic states, 2 runs (96 to 101 atoms): 37 to 42 s each on 16 vCPUs (AMD EPYC).", "RPBE single point on a slab in our DFT code, with a search for lower electronic states, 2 runs (96 to 101 atoms): 25 to 26 s each on 16 vCPUs (AMD EPYC).", "searches for saddles and their ends with a learned potential, and not DFT (101 atoms): 31 s on one shared H100.", "rev-vdW-DF2 force constants of an adsorbate by finite differences in our DFT code (101 atoms): 519 s on 16 vCPUs (AMD EPYC)."]}